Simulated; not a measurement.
{"formula": "CsNaTiO3", "space_group": "Cmcm", "property": "band gap", "method": {"name": "HSE06, without phonons or spin–orbit coupling, but for the values that name the coupling", "program": "dft"}, "notes": ["Coordinates of k are in the reciprocal axes of the conventional cell."], "values": {"band_gap_eV": 5.16, "gap_type": "indirect", "valence_top_at": "zone-boundary point k = (0, 1, 0)", "conduction_bottom_at": "Γ", "least_direct_gap_eV": 5.22, "least_direct_gap_at": "Γ", "band_gap_with_spin_orbit_eV": 5.16}, "structure": {"cell": {"a": 6.007, "b": 11.207, "c": 5.627}, "sites": [["Cs", "4c", 0, 0.2317, 0.25], ["Na", "4c", 0, 0.9265, 0.25], ["Ti", "4c", 0, 0.5484, 0.25], ["O", "4c", 0, 0.7045, 0.25], ["O", "8e", 0.2885, 0, 0]], "relaxed_in": "r²SCAN", "starting_structure": "a calculated one from the Materials Project"}, "ground_state": {"method": "r²SCAN", "program": "dft", "energy_above_hull_meV_per_atom": 0, "band_gap_eV": 3.94, "magnetic_order": "none"}, "notes_on_the_results": {"notes": ["Spin–orbit coupling doesn't change the gap in r²SCAN on this structure, and so is taken not to change HSE06's."], "on_the_method": {"known_error": "In our tests on 35 oxides of early transition metals to which it gave over 4 eV, HSE06's gap was always wider than the measured one, mostly an edge of absorption, by 1.0 eV on average."}}, "run_times": {"this_property": ["HSE06 single point with band energies, 2 runs (12 atoms, 36 k-points): 14 s (bands at 1 k-point) and 15 s (bands at 3 k-points) on 16 vCPUs (AMD EPYC).", "r²SCAN+SOC single point with band energies (12 atoms, 48 k-points, with a search for the band edges over many further k-points): 16 s on 16 vCPUs (AMD EPYC).", "Together these used 12 vCPU-minutes.", "Of these, the runs added for a study of the band edges with spin–orbit coupling (methods run: r²SCAN+SOC) used 4.3 vCPU-minutes.", "A calculation may also rest on runs that weren't added for it."]}}